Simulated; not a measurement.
{"formula": "BaZrBr6", "space_group": "C2/m", "property": "electric field gradients and quadrupole couplings", "method": {"name": "r²SCAN+rVV10", "program": "dft", "known_error": "In our tests on 74 crystals, 83 quadrupole couplings of various elements lay typically 10% from the measured ones, and within 25% four times in five, though small ones can be far off."}, "notes": ["The gradients are for atoms at rest. Vzz is the tensor's principal value of largest size. A coupling is the size of eQVzz/h, for the isotope's tabulated quadrupole moment Q (Stone, IAEA, INDC(NDS)-0833, 2021). A site's number counts its element's sites in the structure's order.", "The remaining notes are on the crystal's structure and ground state.", "The gap of a halide in r²SCAN+rVV10 is typically 25 to 35% too narrow, by our tests."], "caution": "Some of these results are doubtful; see the notes after them.", "structure": {"cell": {"a": 7.754, "b": 10.945, "c": 6.692, "beta": 104.73}, "sites": [["Ba", "2a", 0, 0, 0], ["Zr", "2d", 0, 0.5, 0.5], ["Br", "4i", 0.2266, 0, 0.6589], ["Br", "8j", 0.1569, 0.3304, 0.7631]], "relaxed_in": "r²SCAN+rVV10", "starting_structure": "a calculated one from the Alexandria database"}, "values": {"sites": {"Ba": {"Vzz_1e21_V_per_m2": -8.56, "asymmetry": 0.29, "isotope": "137Ba", "quadrupole_coupling_size_MHz": 48.9, "highest_NQR_line_MHz": 24.8}, "Zr": {"Vzz_1e21_V_per_m2": 0.36, "asymmetry": 0.75, "isotope": "91Zr", "quadrupole_coupling_size_MHz": 1.55, "highest_NQR_line_MHz": 0.427}, "Br1": {"Vzz_1e21_V_per_m2": 17.1, "asymmetry": 0.23, "Vzz_axis": "towards a neighbouring Zr", "isotope": "79Br", "quadrupole_coupling_size_MHz": 127, "highest_NQR_line_MHz": 64.3}, "Br2": {"Vzz_1e21_V_per_m2": 12.1, "asymmetry": 0.89, "Vzz_axis": "towards a neighbouring Zr", "isotope": "79Br", "quadrupole_coupling_size_MHz": 90.6, "highest_NQR_line_MHz": 51.0}}}, "ground_state": {"method": "r²SCAN+rVV10", "program": "dft", "energy_above_hull_meV_per_atom": 53, "magnetic_order": "none"}, "notes_on_the_results": {"notes": ["By Löwdin's projections, Br1's p orbital along the axis of Vzz holds 1.69 electrons, and the two across it 1.85 each on average; Br2's p orbital along the axis of Vzz holds 1.71 electrons, and the two across it 1.83 each on average. These counts move charge from anions to cations, so they compare only between sites with like neighbours, and to about 0.03 electron. In our tests an imbalance of under 0.2 electron followed the gradient poorly.", "Where the asymmetry is near 1, Vzz's sign and axis say little."]}, "run_times": {"this_property": ["r²SCAN+rVV10 single point with electric field gradients (8 atoms, 150 k-points): 22 s on 4 vCPUs (Intel Xeon).", "r²SCAN+rVV10 single point (8 atoms, 150 k-points): 32 s on 4 vCPUs (Intel Xeon).", "Together these used 3.6 vCPU-minutes."]}}